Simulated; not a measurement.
{"series": "A molecule parts over two of the surface's atoms (the proton's relay: none; the surface: hydroxylated monoclinic ZrO₂(-111), with 4.5 bridging OH per nm²; the atoms to which its halves are drawn: Zr and OH)", "what_changes": "the etchant", "about": "These values are gathered from the members' own records, and the series may have further members that aren't given here. A pair of members is compared in the methods that have both. The methods disagree on it if two put it in opposite orders, each by more than any stated margin, and it's otherwise too close to tell if one is within that margin. Signs are counted likewise. A percentage is null where the mean size is within the margin. Agreement between methods doesn't show that they're right.", "quantities": [{"quantity": "the reaction energy, in eV", "methods_and_checks": ["Plane-wave PAW DFT on slabs in the DFT code, with no zero-point terms. A learned potential proposed the structures, r²SCAN+rVV10 converged them, and any other method is a single point on those. This sort of step hasn't been checked against measurements. Where 17 saddles from the same search were set against experiments, mostly for small molecules on silicon and metals, r²SCAN+rVV10's energy from the gas was off by 0.38 eV on average (70% of their mean size), and too low in 16. RPBE has no dispersion term, so can put a state that dispersion binds, as it does a large adsorbed molecule, far too high. The methods' agreement is therefore also counted without it."], "members": [{"member": "HBr", "note": "Its own record lists a doubt.", "r²SCAN+rVV10": -0.75, "HSE06-D3(BJ)": -0.97, "rev-vdW-DF2": -0.66, "RPBE": -0.62, "ωB97M-V": -0.79}, {"member": "HCl", "note": "Its own record lists a doubt. It's to the lowest product found. The path's own is -0.50 eV in r²SCAN+rVV10.", "r²SCAN+rVV10": -0.64, "HSE06-D3(BJ)": -0.79, "rev-vdW-DF2": -0.57, "RPBE": -0.54, "ωB97M-V": -0.67}, {"member": "HF", "note": "Its own record lists a doubt.", "r²SCAN+rVV10": -0.51, "HSE06-D3(BJ)": -0.53, "rev-vdW-DF2": -0.51, "RPBE": -0.7, "ωB97M-V": -0.47}, {"member": "HI", "note": "Its own record lists a doubt.", "r²SCAN+rVV10": -0.75, "HSE06-D3(BJ)": -1.08, "rev-vdW-DF2": -0.65, "RPBE": -0.59, "ωB97M-V": -0.8}], "agreement": {"margin": 0.03, "all methods but RPBE": {"on_each_member's_sign": {"agree": 4, "disagree": 0}, "on_each_pair's_order": {"agree": 5, "disagree": 0, "too_close_to_tell": 1}}, "all methods": {"on_each_member's_sign": {"agree": 4, "disagree": 0}, "on_each_pair's_order": {"agree": 2, "disagree": 3, "too_close_to_tell": 1}}, "HSE06-D3(BJ) against r²SCAN+rVV10": {"on_each_member's_sign": {"agree": 4, "disagree": 0}, "on_each_pair's_order": {"agree": 5, "disagree": 0, "too_close_to_tell": 1}, "mean_difference": -0.18, "mean_absolute_difference_as_percent_of_the_mean_size": 27.2, "mean_absolute_difference_in_changes_between_members_as_percent_of_their_mean_size": 120.5}, "rev-vdW-DF2 against r²SCAN+rVV10": {"on_each_member's_sign": {"agree": 4, "disagree": 0}, "on_each_pair's_order": {"agree": 5, "disagree": 0, "too_close_to_tell": 1}, "mean_difference": 0.065, "mean_absolute_difference_as_percent_of_the_mean_size": 9.8, "mean_absolute_difference_in_changes_between_members_as_percent_of_their_mean_size": 38.6}, "ωB97M-V against r²SCAN+rVV10": {"on_each_member's_sign": {"agree": 4, "disagree": 0}, "on_each_pair's_order": {"agree": 5, "disagree": 0, "too_close_to_tell": 1}, "mean_difference": -0.02, "mean_absolute_difference_as_percent_of_the_mean_size": 6.0, "mean_absolute_difference_in_changes_between_members_as_percent_of_their_mean_size": 33.7}, "RPBE against r²SCAN+rVV10": {"on_each_member's_sign": {"agree": 4, "disagree": 0}, "on_each_pair's_order": {"agree": 2, "disagree": 3, "too_close_to_tell": 1}, "mean_difference": 0.05, "mean_absolute_difference_as_percent_of_the_mean_size": 21.9, "mean_absolute_difference_in_changes_between_members_as_percent_of_their_mean_size": 130.1}}}, {"quantity": "the adsorption energy, in eV", "methods_and_checks": ["Plane-wave PAW DFT on slabs in the DFT code, with no zero-point terms. A learned potential proposed the structures, r²SCAN+rVV10 converged them, and any other method is a single point on those. This sort of step hasn't been checked against measurements. Where 17 saddles from the same search were set against experiments, mostly for small molecules on silicon and metals, r²SCAN+rVV10's energy from the gas was off by 0.38 eV on average (70% of their mean size), and too low in 16. RPBE has no dispersion term, so can put a state that dispersion binds, as it does a large adsorbed molecule, far too high. The methods' agreement is therefore also counted without it."], "members": [{"member": "HF", "note": "Its own record lists a doubt.", "r²SCAN+rVV10": -0.98, "HSE06-D3(BJ)": -0.85, "rev-vdW-DF2": -0.85, "RPBE": -0.38, "ωB97M-V": -0.9}, {"member": "HI", "note": "Its own record lists a doubt.", "r²SCAN+rVV10": -0.48, "HSE06-D3(BJ)": -0.61, "rev-vdW-DF2": -0.41, "RPBE": 0.09, "ωB97M-V": -0.51}], "agreement": {"margin": 0.03, "all methods but RPBE": {"on_each_member's_sign": {"agree": 2, "disagree": 0}, "on_each_pair's_order": {"agree": 1, "disagree": 0}}, "all methods": {"on_each_member's_sign": {"agree": 1, "disagree": 1}, "on_each_pair's_order": {"agree": 1, "disagree": 0}}, "HSE06-D3(BJ) against r²SCAN+rVV10": {"on_each_member's_sign": {"agree": 2, "disagree": 0}, "on_each_pair's_order": {"agree": 1, "disagree": 0}, "mean_difference": 0.0, "mean_absolute_difference_as_percent_of_the_mean_size": 17.8, "mean_absolute_difference_in_changes_between_members_as_percent_of_their_mean_size": 52.0}, "rev-vdW-DF2 against r²SCAN+rVV10": {"on_each_member's_sign": {"agree": 2, "disagree": 0}, "on_each_pair's_order": {"agree": 1, "disagree": 0}, "mean_difference": 0.1, "mean_absolute_difference_as_percent_of_the_mean_size": 13.7, "mean_absolute_difference_in_changes_between_members_as_percent_of_their_mean_size": 12.0}, "ωB97M-V against r²SCAN+rVV10": {"on_each_member's_sign": {"agree": 2, "disagree": 0}, "on_each_pair's_order": {"agree": 1, "disagree": 0}, "mean_difference": 0.025, "mean_absolute_difference_as_percent_of_the_mean_size": 7.5, "mean_absolute_difference_in_changes_between_members_as_percent_of_their_mean_size": 22.0}, "RPBE against r²SCAN+rVV10": {"on_each_member's_sign": {"agree": 1, "disagree": 1}, "on_each_pair's_order": {"agree": 1, "disagree": 0}, "mean_difference": 0.585, "mean_absolute_difference_as_percent_of_the_mean_size": 80.1, "mean_absolute_difference_in_changes_between_members_as_percent_of_their_mean_size": 6.0}}}]}